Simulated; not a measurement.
{"formula": "YCu2Ge2", "space_group": "I4/mmm", "property": "surface energy and work function", "of": {"face": "(0 0 1)", "terminations": ["Y, with Ge at 1.23 Å beneath it as cut", "Ge, with 2 Cu at 1.34 Å beneath it as cut"]}, "method": {"name": "r²SCAN on a slab", "program": "dft", "known_error": "In our r²SCAN tests, work functions were 0.2 eV too low on average and up to 0.7 (37 faces of 16 crystals), and five elements' mean surface energies within 21% of measurement; compounds' are untested."}, "notes": ["The surface stress is rough: in our test on one face of a metal, it went from 0.8 to 1.9 N/m with the mesh and the thickness.", "The cut breaks 24.6 Y–Cu (3.26 Å), 24.6 Y–Ge (3.10 Å) and 6.1 Ge–Ge (2.45 Å) bonds per nm², for the two new faces together.", "The slab's two sides differ, so its energy and stress are their means, and any pair of numbers is in the order of the terminations.", "The slab is bare and stoichiometric. A learned potential (PET-OMat) chose its cut and starting positions, from which r²SCAN relaxed it, with its middle held. A reconstruction may have been missed, and no other thickness was tried."], "caution": "Some of these results are doubtful; see the notes after them.", "structure": {"cell": {"a": 4.033, "c": 10.257}, "sites": [["Y", "2a", 0, 0, 0], ["Cu", "4d", 0, 0.5, 0.25], ["Ge", "4e", 0, 0, 0.3805]], "relaxed_in": "r²SCAN", "starting_structure": "a calculated one from the Materials Project", "slab": {"atoms": 15, "thickness_A": 15.4, "surface_cell": {"a": 4.03, "b": 4.03, "gamma": 90.0}}}, "values": {"mean_surface_energy_J_per_m2": 1.56, "work_function_eV": [2.4, 4.74], "mean_tensile_surface_stress_averaged_over_directions_N_per_m": -0.4, "outer_atoms_move_out_from_slab_middle_A": [{"Y": -0.47}, {"Ge": -0.09}]}, "ground_state": {"method": "r²SCAN", "program": "dft", "energy_above_hull_meV_per_atom": 0, "magnetic_order": "none"}, "notes_on_the_results": {"notes": ["The final run, on a finer mesh than the relaxation's, leaves forces of up to 0.08 eV/Å, so the moves are rough.", "Another cut of this face gives 1.53 J/m²."]}, "run_times": {"this_property": ["The learned potential PET-OMat, first guess at the structure, which DFT may not use (5 atoms): 7 s on 4 vCPUs (Intel Xeon).", "The learned potential PET-OMat, screening and relaxations of candidate slabs, 3 runs (at most 112 atoms): from 41 s (1 face) to 2.8 min (13 faces) on 16 vCPUs (AMD EPYC), summing to 4.1 min.", "r²SCAN relaxation in a fixed cell, 5 runs (cell with vacuum): from 13 s (15 atoms, 81 k-points, 4 steps) to 98 s (40 atoms, 36 k-points, 5 steps) on 16 vCPUs (AMD EPYC), summing to 4.1 min.", "r²SCAN single point, 6 runs: from 31 s (10 atoms, 1,260 k-points) to 1.9 min (30 atoms, 98 k-points, cell with vacuum) on 16 vCPUs (AMD EPYC), summing to 6.0 min.", "r²SCAN single point, 4 runs: from 48 s (5 atoms, 2,548 k-points) to 63 s (5 atoms, 3,528 k-points) on 4 vCPUs (AMD EPYC), summing to 3.6 min.", "Together these used 4.0 vCPU-hours.", "These runs were for 5 cuts of its faces together."]}}